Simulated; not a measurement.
{"formula": "Sc5Zr", "space_group": "P-62m", "property": "electric field gradients and quadrupole couplings", "method": {"name": "r²SCAN", "program": "dft", "known_error": "In our tests on 74 crystals, none a known magnet or with a U, 83 quadrupole couplings lay typically 10% from the measured ones, but small ones can be far off, and in four salts with nearly degenerate d orbitals Fe's Mössbauer splittings were mostly 1.6 to 3 times too large."}, "notes": ["The gradients are for atoms at rest. Vzz is the tensor's principal value of largest size. A coupling is the size of eQVzz/h, for the isotope's tabulated quadrupole moment Q (Stone, IAEA, INDC(NDS)-0833, 2021). A site's number counts its element's sites in the structure's order.", "The remaining notes are on the crystal's structure and ground state.", "r²SCAN can give a metal moments that are too large, or that the real one lacks, and can choose the wrong order."], "caution": "Some of these results are doubtful; see the notes after them.", "structure": {"cell": {"a": 5.707, "c": 5.208}, "sites": [["Sc", "2c", "1/3", "2/3", 0], ["Sc", "3g", 0.3262, 0, 0.5], ["Zr", "1a", 0, 0, 0]], "relaxed_in": "r²SCAN", "starting_structure": "a calculated one from the Alexandria database"}, "values": {"sites": {"Sc1": {"Vzz_1e21_V_per_m2": 2.75, "asymmetry": 0.0, "Vzz_axis": "along c", "isotope": "45Sc", "quadrupole_coupling_size_MHz": 14.6, "highest_NQR_line_MHz": 3.14}, "Sc2": {"Vzz_1e21_V_per_m2": 0.63, "asymmetry": 0.08, "Vzz_axis": "at right angles to c (towards a neighbouring Sc)", "isotope": "45Sc", "quadrupole_coupling_size_MHz": 3.34, "highest_NQR_line_MHz": 0.716}, "Zr": {"Vzz_1e21_V_per_m2": 4.01, "asymmetry": 0.0, "isotope": "91Zr", "quadrupole_coupling_size_MHz": 17.1, "highest_NQR_line_MHz": 5.12}}}, "ground_state": {"method": "r²SCAN", "program": "dft", "energy_above_hull_meV_per_atom": 20, "magnetic_order": "ferrimagnetic", "kind_of_order_is_decided_in_this_method": false}, "notes_on_the_results": {"notes": ["At Zr, a coarser mesh of k-points may change the gradient by up to a quarter, or by 0.04 × 10²¹ V/m² where it is small.", "The gradients are those of the magnetic state, whose order, uneven filling of the orbitals or slight distortion can give a site a gradient or an asymmetry that the structure's symmetry forbids. Where it makes a site's atoms differ, the largest is given. Vzz runs from +0.57 to +0.63 at Sc2. An NQR line leaves out the hyperfine field of that order, which would split it.", "The remaining notes are on the crystal's structure and ground state.", "Another structure of this formula, one from Alexandria in space group Cm, lies 11 meV per atom below the crystal.", "The magnetic order is undecided, since the lowest states are too close to rank with confidence."]}, "run_times": {"this_property": ["r²SCAN single point with electric field gradients, 2 runs (12 atoms, spin-polarised): 52 s (405 k-points) and 73 s (726 k-points) on 16 vCPUs (AMD EPYC)."]}}